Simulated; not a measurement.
{"formula": "Pt5ZnTe", "space_group": "P4/mmm", "property": "orbital make-up of the electronic states", "method": {"name": "r²SCAN, with Löwdin's projections of the states", "program": "our DFT code", "known_error": "In our tests on 61 crystals, our DFT code and VASP agreed within 0.05 eV on a centre and 1 point on a share nine times in ten, but another choice of orbitals often changes a share by 10 to 60% of itself, and typically moves a centre by 0.1 eV, or by 0.3 for an early metal's d and 0.7 for a metal's p."}, "notes": ["Our DFT code projects the states on free atoms' orbitals, made orthogonal by Löwdin's method, and our own script averages over energy, so counts and shares are approximate.", "A shell's centre is the mean energy of the middle 80% of its filled states, over all its element's atoms, and its marks are the means around their 10% and 90% points. Its count includes its share of the bonds, so a formally empty shell has one too.", "In our tests against measurement (in arXiv:1505.05245 and arXiv:2007.11150), r²SCAN put the d states of Zn and Cd 1.6 to 3.2 eV too high.", "Energies are from the Fermi level, and states are counted down to −12 eV, or −17 for Zn 3d, Te 5s and Te 5p. A shell may have gaps between its marks, so its centre is a mean and needn't be a level. Weight in a distant band can pull a mark far out, and the centre too.", "Densities of states are of both spins, and are converged to about 5%, except beside narrow peaks and in dips. Those at the Fermi level are averaged over about 0.1 eV, so beside a steep edge they take in its tail.", "The rest of the states lies in shells that aren't named, such as most elements' outer s, or in no orbital, as between the atoms. Most metals' empty p shells aren't projected on, so their neighbours' counts and shares take in part of that weight.", "These states are calculated without spin–orbit coupling, which would split Pt 5d and Te 5p."], "structure": {"cell": {"a": 3.962, "c": 7.51}, "sites": [["Pt", "1a", 0, 0, 0], ["Pt", "4i", 0, 0.5, 0.2548], ["Zn", "1c", 0.5, 0.5, 0], ["Te", "1b", 0, 0, 0.5]], "relaxed_in": "r²SCAN", "starting_structure": "a calculated one from the Open Quantum Materials Database"}, "values": {"filled_shells": {"Pt 5d": {"electrons_per_atom": 9.1, "centre_eV": -3.48, "lower_mark_eV": -6.1, "upper_mark_eV": -1.3}, "Zn 3d": {"electrons_per_atom": 10.0, "centre_eV": -7.33, "lower_mark_eV": -7.6, "upper_mark_eV": -6.2}, "Te 5s": {"electrons_per_atom": 1.7, "centre_eV": -13.42, "lower_mark_eV": -14.3, "upper_mark_eV": -6.2}, "Te 5p": {"electrons_per_atom": 4.0, "centre_eV": -5.73, "lower_mark_eV": -8.1, "upper_mark_eV": -1.5}}, "states_at_the_fermi_level_per_eV_per_atom": 0.2, "mean_states_per_eV_per_atom_in_ranges_from_the_fermi_level": {"−1.5 to 0 eV": 0.61, "−0.3 to 0 eV": 0.17, "0 to 0.3 eV": 0.4, "0 to 1.5 eV": 0.45}, "shares_at_the_fermi_level_percent": {"Pt 5d": 74, "Te 5p": 5, "Te 5s": 2, "the rest": 19}, "states_at_the_fermi_level_per_eV_per_atom_of_its_element": {"Pt 5d": 0.21, "Zn 3d": 0.001, "Te 5s": 0.029, "Te 5p": 0.072}}, "ground_state": {"method": "r²SCAN", "program": "our DFT code", "energy_above_hull_meV_per_atom": 47, "magnetic_order": "none"}, "notes_on_the_results": {"notes": ["Within 1.5 eV of the Fermi level the density of states, per eV and atom and averaged over about 0.1 eV, is highest (1.11) at the lower end of that range. Within 1.5 eV of the Fermi level it is lowest (0.15) at −0.10 eV."]}, "run_times": {"this_property": ["Our DFT code, r²SCAN single point with density of states (7 atoms, 405 k-points, 2,601-point k-mesh for the density of states): 37 s on 4 vCPUs (AMD EPYC)."]}}